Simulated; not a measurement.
{"formula": "Sc4AlGeN2", "space_group": "P-6m2", "property": "electric field gradients and quadrupole couplings", "method": {"name": "r²SCAN", "program": "dft", "known_error": "In our tests on 74 crystals, 83 quadrupole couplings of various elements lay typically 10% from the measured ones, and within 25% four times in five, though small ones can be far off."}, "notes": ["The gradients are for atoms at rest. Vzz is the tensor's principal value of largest size. A coupling is the size of eQVzz/h, for the isotope's tabulated quadrupole moment Q (Stone, IAEA, INDC(NDS)-0833, 2021). A site's number counts its element's sites in the structure's order."], "caution": "Some of these results are doubtful; see the notes after them.", "structure": {"cell": {"a": 3.221, "c": 14.007}, "sites": [["Sc", "2g", 0, 0, 0.3447], ["Sc", "2h", "1/3", "2/3", 0.1703], ["Al", "1a", 0, 0, 0], ["Ge", "1d", "1/3", "2/3", 0.5], ["N", "2i", "2/3", "1/3", 0.2583]], "relaxed_in": "r²SCAN", "starting_structure": "a calculated one from the Open Quantum Materials Database"}, "values": {"sites": {"Sc1": {"Vzz_1e21_V_per_m2": 0.18, "asymmetry": 0.0, "isotope": "45Sc", "quadrupole_coupling_size_MHz": 0.973, "highest_NQR_line_MHz": 0.208}, "Sc2": {"Vzz_1e21_V_per_m2": 0.65, "asymmetry": 0.0, "isotope": "45Sc", "quadrupole_coupling_size_MHz": 3.47, "highest_NQR_line_MHz": 0.743}, "Al": {"Vzz_1e21_V_per_m2": -5.46, "asymmetry": 0.0, "Vzz_axis": "along c", "isotope": "27Al", "quadrupole_coupling_size_MHz": 19.4, "highest_NQR_line_MHz": 5.81}, "Ge": {"Vzz_1e21_V_per_m2": -23.9, "asymmetry": 0.0, "isotope": "73Ge", "quadrupole_coupling_size_MHz": 113, "highest_NQR_line_MHz": 18.9}, "N": {"Vzz_1e21_V_per_m2": 0.34, "asymmetry": 0.0, "isotope": "14N", "quadrupole_coupling_size_MHz": 0.168, "highest_NQR_line_MHz": 0.126}}}, "ground_state": {"method": "r²SCAN", "program": "dft", "energy_above_hull_meV_per_atom": 141, "magnetic_order": "none"}, "notes_on_the_results": {"notes": ["By Löwdin's projections, Al's p orbital along the axis of Vzz holds 1.14 electrons, and the two across it 0.66 each on average. These counts move charge from anions to cations, so they compare only between sites with like neighbours, and to about 0.03 electron. In our tests such counts followed large changes of a gradient, but not always those of about 10%.", "At Sc1, Sc2, Ge and N, a coarser mesh of k-points may change the gradient by up to a quarter, or by 0.04 × 10²¹ V/m² where it is small."]}, "run_times": {"this_property": ["r²SCAN single point with electric field gradients (8 atoms, 3,750 k-points): 19 s on 16 vCPUs (Intel Xeon).", "r²SCAN single point with electric field gradients (8 atoms, 2,000 k-points): 19 s on 4 vCPUs (AMD EPYC).", "r²SCAN single point (8 atoms, 900 k-points): 41 s on 4 vCPUs (Intel Xeon).", "Together these used 9.1 vCPU-minutes."]}}